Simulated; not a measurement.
{"step": "RuCl4* + Al* → RuCl3* + AlCl*", "face": "RuAl(100)", "about": "Part of a network of reactions for the thermal atomic layer deposition of RuAl on itself. The slab was cut from the crystal at rev-vdW-DF2's lattice (a = 2.993 Å), and is 8.8 Å thick, with its lowest 57% of atoms held and Al outermost. In rev-vdW-DF2 it had the lowest surface energy of 8 endings of 5 low-index faces that aren't polar, each in its smallest cell, at chemical potentials midway between those of the film's equilibria with its two neighbouring solids. In rev-vdW-DF2's tests of this slab with Cl, CO and an adatom, a finer k-mesh than the energies' moved an energy of adsorption by up to 0.02 eV (0.9%), a wider cell (where the site was the same) by 0.02 eV (0.9%), and more held layers by 0.02 eV (1.2%), where the percentages are of those energies' mean size.", "method": "Plane-wave PAW DFT in our DFT code. rev-vdW-DF2 made the structures and vibrations, from starts that learned potentials proposed, and r²SCAN+rVV10, optB88-vdW and RPBE are single points on those structures. optB88-vdW is close kin to rev-vdW-DF2, so their agreement shows little, and RPBE has no dispersion, so it binds large fragments too weakly. A star marks what is adsorbed. Each fragment is alone in its cell on a clean face, where a film that grows is crowded and rough. Energies are electronic, with no zero-point energy unless they say so. The slab is Al48Ru36, with its lowest 48 atoms held, in a cell of 1.07 nm² by 25 Å, with a dipole correction. Its k-mesh is 2×2 shifted for structures and 3×3 for energies, which are extrapolated from a Gaussian smearing of 0.2 eV. Each energy had a search for lower electronic states. rev-vdW-DF2's also tested for a magnet, and the other methods have spin only where it found one. Wavenumbers are with the slab held still, so by the reduced mass the stretch of a bond to one of its atoms is too low, by up to about half where that atom is much the lighter. Reactants and products are each at their lowest found, and apart, from runs that aren't among those timed here. For a metal complex that any cycle doses, a whole silane, H2, O2, O3 and N2O, that is only among the forms in which it lands from the gas. Atoms count as bonded within 1.22 times the sum of their covalent radii plus 0.1 Å, and hollows of different stacking aren't told apart.", "search": "The learned potential PET-MAD began 18 scans and 40 guesses with the bonds half made, and refined the lowest, which it also tried at 24 other places. Another learned potential climbed from 32 copies of the lowest tops. DFT tried 1 of the lowest paths, and a lower one may exist. Moves between sites and conformers are taken to be faster than the step. One calculator jumped between all these structures, which is the likely cause of any warning on its trajectory's energy.", "known_errors": ["Against 15 barriers of small molecules on Ru, Rh, Ir and NiAl, derived from measurements (three are those of functionals that match molecular beams, one of them RPBE), the mean absolute error was 0.41 eV (46% of the mean size) in rev-vdW-DF2, 0.50 (55%) in r²SCAN+rVV10, 0.35 (39%) in optB88-vdW and 0.16 (18%) in RPBE. On average rev-vdW-DF2 put the 7 from the gas 0.56 eV (77%) too low, the 5 splittings on the surface 0.29 eV (31%) too low and the 3 recombinations 0.28 eV (22%) too high. In rev-vdW-DF2, 29 differences between them of over 0.2 eV (0.87 on average) were 58% off, and 86% had the right sign. So rev-vdW-DF2 missed our pass mark (0.2 eV and 25%, with differences under 50% off and 85% right in sign). RPBE met it. Trends between faces are barely tested. No measured case had a halogen, a precursor or a large ligand, or was on Mo or a silicide.", "In all 26 whole reactions that were checked against tabulated enthalpies (of metal halides, carbonyls and RuO₄), all four methods put the way from the gaseous precursor to the film too far uphill, by a mean 1.6 to 1.9 eV a molecule (47% to 57% of the mean size). Their spread doesn't show this error, and how it's shared among the steps is unknown.", "A random 162 steps were searched again on PET-MAD alone, about three times as hard and from another seed. In rev-vdW-DF2 its top was over 0.1 eV lower (about 14% of a typical barrier) in 24, and that much higher in 11. Only 10 of the lower ones were converged saddles that lead to the products, and those were at most 0.5 eV lower.", "As a test of the program alone, VASP made r²SCAN+rVV10 single points on the same structures for 1099 steps of smaller fragments without spin. Its barriers differed from our DFT code's by a mean 0.004 eV (0.6% of their mean size), and by at most 0.03."], "outcome": "The top is a saddle that was converged on DFT's forces, with a negative curvature along its mode. DFT relaxations from its two sides gave the structures before and after it. Those could stop at 0.05 eV/Å, so either may be a shelf and no true minimum. It's the highest point of a path of several stages, not all of which DFT followed.", "top_above_the_reactants_eV": {"rev-vdW-DF2": 0.4, "r²SCAN+rVV10": 0.53, "optB88-vdW": 0.37, "RPBE": 0.61, "range": "0.24 eV, 50% of their mean size (0.16 eV without RPBE)"}, "reaction_energy_eV": {"rev-vdW-DF2": -0.12, "r²SCAN+rVV10": 0.09, "optB88-vdW": -0.17, "RPBE": -0.24, "range": "0.33 eV, 213% of their mean size (0.26 eV without RPBE)", "signs": "differ"}, "rates": {"about": "By transition-state theory, at kT/h over the highest in free energy of the top and the two sides, with no tunnelling, diffusion or count of equivalent paths. Where two fragments meet, a constant is per site, and is to be multiplied by both coverages. The adsorbate's atoms vibrate harmonically on a rigid slab, with imaginary modes and those under 50 cm⁻¹ raised to that, which understates the entropy of what is loosely bound.", "°C": [200, 300, 400], "forward": {"rev-vdW-DF2_zero_point_change_to_the_top_eV": -0.01, "rev-vdW-DF2_prefactor_over_the_top_at_300_°C_per_s": "4.0e+12", "log10_rate_constant_per_s": {"rev-vdW-DF2": [8.4, 9.2, 9.7], "r²SCAN+rVV10": [7.1, 8.1, 8.7], "optB88-vdW": [8.8, 9.4, 9.9], "RPBE": [6.2, 7.3, 8.1], "range": [2.6, 2.1, 1.8], "range_without_RPBE": [1.7, 1.3, 1.2]}}, "backward": {"rev-vdW-DF2_zero_point_change_to_the_top_eV": 0.02, "rev-vdW-DF2_prefactor_over_the_top_at_300_°C_per_s": "2.3e+11", "log10_rate_constant_per_s": {"rev-vdW-DF2": [5.6, 6.6, 7.3], "r²SCAN+rVV10": [6.6, 7.4, 8.0], "optB88-vdW": [5.4, 6.4, 7.2], "RPBE": [2.2, 3.8, 4.9], "range": [4.4, 3.6, 3.1], "range_without_RPBE": [1.2, 1.0, 0.8]}}}, "in_rev-vdW-DF2": {"apart": {"RuCl4*": "Ru to 4 Al; Cl to 1 Al (×4)", "Al*": "Al to 4 Al", "AlCl*": "Al to 2 Al; Cl to 1 Al", "RuCl3*": "Ru to 4 Al and 1 Ru; Cl to 1 Al (×3)"}, "along_the_path": {"before": {"eV_against_the_top_on_the_structures_mesh": -0.29, "parting_Ru1–Cl2_Å": 2.4, "forming_Cl2–Al6_Å": 4.52, "bonded": "Ru to 4 Al; Cl to 1 Al (×4); Al to 4 Al"}, "top": {"eV_against_the_top_on_the_structures_mesh": 0.0, "parting_Ru1–Cl2_Å": 2.4, "forming_Cl2–Al6_Å": 3.25, "bonded": "Ru to 4 Al; Cl to 1 Al (×4); Al to 2 Al"}, "after": {"eV_against_the_top_on_the_structures_mesh": -0.16, "parting_Ru1–Cl2_Å": 2.4, "forming_Cl2–Al6_Å": 2.36, "bonded": "Ru to 3 Al; Cl to 1 Al (×3); Al to 2 Al"}}, "at_the_top": {"bonds_to_the_slab_Å": {"Ru1–Al(s)": [2.74, 2.78, 2.87, 2.91], "Cl2–Al(s)": [2.33], "Cl3–Al(s)": [2.27], "Cl4–Al(s)": [2.3], "Cl5–Al(s)": [2.28], "Al6–Al(s)": [2.62, 2.65]}, "own_bonds_Å": {"Ru1–Cl2": 2.4, "Ru1–Cl3": 2.42, "Ru1–Cl4": 2.4, "Ru1–Cl5": 2.4}, "bader_charge_e": -2.69, "bader_charges_e": {"Ru1": 0.13, "Cl2": -0.73, "Cl3": -0.72, "Cl4": -0.71, "Cl5": -0.72, "Al6": 0.06}, "work_function_eV": {"clean": 3.36, "with_it": 4.54}, "largest_move_of_a_slab_atom_Å": 0.18, "wavenumbers_cm-1": "48i 31 37 56 132 140 141 145 163 187 193 196 211 223 253 267 290 294", "structure_Å": "Ru1 0.00 0.00 2.03; Cl2 -0.54 2.30 2.48; Cl3 2.34 0.49 2.42; Cl4 -2.31 -0.52 2.44; Cl5 0.52 -2.31 2.41; Al6 0.23 5.44 2.17; Al(s) -0.30 2.05 0.18; Al(s) 2.20 0.38 0.16; Al(s) -1.96 -0.45 0.17; Al(s) 0.52 -2.10 0.14; Al(s) -1.19 6.23 0.08; Al(s) 1.48 4.48 0.07"}}, "doubts": ["Some of these results are doubtful; see the notes after them."], "notes_on_the_results": {"doubts": ["RuCl3* is 0.34 eV higher in rev-vdW-DF2 in the lowest pose found with no bond past the usual limit."]}, "run_times": ["a search for a fragment's poses with the learned potential PET-MAD (89 atoms): 289 s on 16 vCPUs (AMD EPYC).", "a search for a step's saddles with the learned potential PET-MAD (90 atoms): 1,593 s on 16 vCPUs (AMD EPYC).", "rev-vdW-DF2 search for a saddle and its ends in our DFT code, with the learned potential PET-MAD choosing the steps (90 atoms): 827 s on 16 vCPUs (AMD EPYC).", "rev-vdW-DF2 relaxation of a slab in our DFT code (84 atoms): 28 s on 16 vCPUs (AMD EPYC).", "rev-vdW-DF2 single point on a slab in our DFT code, with a search for lower electronic states, 3 runs (84 to 90 atoms): 19 to 354 s each on 16 vCPUs (AMD EPYC).", "r²SCAN+rVV10 single point on a slab in our DFT code, with a search for lower electronic states, 2 runs (84 to 90 atoms): 89 to 178 s each on 16 vCPUs (AMD EPYC).", "optB88-vdW single point on a slab in our DFT code, with a search for lower electronic states, 2 runs (84 to 90 atoms): 42 to 59 s each on 16 vCPUs (AMD EPYC).", "RPBE single point on a slab in our DFT code, with a search for lower electronic states, 2 runs (84 to 90 atoms): 21 to 51 s each on 16 vCPUs (AMD EPYC).", "searches for saddles and their ends with a learned potential, and not DFT (90 atoms): 14 s on one shared H100.", "rev-vdW-DF2 force constants of an adsorbate by finite differences in our DFT code (90 atoms): 429 s on 16 vCPUs (AMD EPYC)."]}